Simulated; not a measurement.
{"material": "Ti(0001) on La₂O₃(0001) (A-type sesquioxide structure)", "family": "metal films on oxides and halides", "design": {"metal": "Ti(0001)", "substrate": "La2O3(0001)"}, "interface": "Ti(0001) on La₂O₃(0001) (A-type sesquioxide structure)", "metal_structure": "hcp", "model": "A clean film on a clean face, at 0 K. It is strained to a common cell with at least six of its atoms to a layer, and never to a smaller one or a multiple of that, even where the two lattices match, so it usually meets the face at many different sites. The work of adhesion is the work to part them, or twice the metal's surface energy if that is less. The contact angle follows from it by the Young–Dupré equation.", "method": "r²SCAN+rVV10 with PAW at 450 eV, in the DFT code. The learned potential PET-MAD searched for the face's reconstruction and the film's placing, and DFT relaxed the lowest that it found, with the ceramic's lower half held and the film's outer layers rigid. There is no dipole correction. Each material's crystal and surface energy, and an insulator's band edges, were calculated once beforehand, and aren't among this design's timed runs.", "check_against_measurements": {"summary": "The work of adhesion was compared with published wetting, mostly read at second hand (Harding 1970, Ogino 1973, Li 1992, Gladkikh 2015, and others). Nearly all is of liquid drops, whose works were divided by 0.78, the median ratio of the liquids' measured tensions to the calculated surface energies. On 46 pairs, changes were 0.73 J/m² off, against 0.84 for predicting none, but changes of substrate alone were no better than predicting none, and Fe, Co and Ni on silica came out about 1 J/m² too low. So the least change is supported only for a change of metal. A single contact angle, fitted to all pairs, does better, at 0.60. Pairs that reacted in the laboratory were left out, though some are allowed here, such as Ti on MgO. The angle was not scored, and the height and the barrier are unchecked. Three pairs that were found later, on Y₂O₃ and BaTiO₃, were missed by 0.4 to 0.6 J/m², and leave those figures nearly as they are. Only 16 of the listed crystals were compared, so the rest are unchecked, as are films of Sb, Bi and compounds.", "properties": {"work of adhesion": {"bar": "missed, with an error in a change of 0.73 J/m² where at most 0.45 was allowed, and 73% of signs right where 80% were needed", "least_change_taken_as_resolved": "0.8 J/m²"}}, "failed": {"a work of adhesion's change between two substrates": "an error in a change of 0.68 J/m², against a bar of 0.45 and 0.60 for predicting no change"}}, "warnings": ["A barrier below about 1 eV may be no barrier at all, since r²SCAN's Fermi level stops near its own conduction edge, which lies up to 0.8 eV below HSE06's."], "work_of_adhesion_J_per_m2": 2.14, "work_to_part_J_per_m2": 2.14, "work_to_part_before_sides_relax_J_per_m2": 4.28, "work_to_part_by_PET_MAD_J_per_m2": 2.15, "given_back_as_sides_relax_J_per_m2": {"film": 0.19, "ceramic": 1.95}, "contact_angle_degrees": 96, "metal_surface_energy_J_per_m2": 2.4, "ceramic_surface_energy_mean_of_both_faces_J_per_m2": 0.98, "first_layer_above_highest_ceramic_atom_angstrom": 1.19, "first_layer_to_nearest_ceramic_atom": {"Ti–O": {"least_angstrom": 1.99, "mean_angstrom": 2.11, "film_atoms": 7, "film_atoms_near_the_least": 7, "near_means_within_angstrom": 0.35}, "Ti–La": {"least_angstrom": 2.88, "mean_angstrom": 3.14, "film_atoms": 7, "film_atoms_near_the_least": 5, "near_means_within_angstrom": 0.35}}, "in_the_top_angstrom_of_a_cell_of_the_bare_face": "1 O and 1 La", "area_angstrom2": 53.5, "film_principal_strains": [0.0143, 0.0143], "angle_as_laid_between_film_shortest_in_plane_bond_and_face_shortest_repeat_degrees": 19.1, "k_mesh": [4, 4, 1], "electron_barrier_with_HSE06_edges_eV": 0.94, "ceramic_HSE06_gap_on_its_mesh_eV": 5.29, "barrier_range_over_the_middle_atoms_eV": 0.43, "barrier_definition": "The bulk's HSE06 conduction edge, lined up on the electrostatic potential at the slab's middle atoms, less the slab's r²SCAN+rVV10 Fermi level. The range is the span of those atoms' line-ups. That span is between single sites of a thin, relaxed slab, and isn't the mean's error. In 173 test designs the innermost atoms alone moved the mean by at most about 0.25 eV.", "bulk_HSE06_and_r2SCAN_edges_seconds_on_16_CPUs": 53, "structure_relaxed_by_PET_MAD": {"cell_angstrom": [[7.857, 0.0, 0.0], [-3.929, 6.805, 0.0], [0.0, 0.0, 30.398]], "elements": ["O", "O", "O", "O", "La", "La", "La", "La", "O", "O", "O", "O", "La", "La", "La", "La", "O", "O", "O", "O", "O", "O", "O", "O", "La", "La", "La", "La", "O", "O", "O", "O", "La", "La", "La", "La", "O", "O", "O", "O", "Ti", "Ti", "Ti", "Ti", "Ti", "Ti", "Ti", "Ti", "Ti", "Ti", "Ti", "Ti", "Ti", "Ti", "Ti", "Ti", "Ti", "Ti", "Ti", "Ti", "Ti", "Ti", "Ti", "Ti", "Ti", "Ti", "Ti", "Ti"], "positions_angstrom": [[0.006, 2.272, 5.5], [-1.959, 5.675, 5.5], [3.934, 2.272, 5.5], [1.97, 5.675, 5.5], [1.982, 1.147, 6.103], [0.018, 4.549, 6.103], [5.91, 1.147, 6.103], [3.946, 4.549, 6.103], [3.91, 6.79, 7.606], [5.874, 3.388, 7.606], [-0.019, 6.79, 7.606], [1.945, 3.388, 7.606], [0.004, 2.271, 9.084], [-1.96, 5.673, 9.084], [3.933, 2.271, 9.084], [1.968, 5.673, 9.084], [1.964, 1.134, 9.743], [-0.0, 4.536, 9.743], [5.893, 1.134, 9.743], [3.929, 4.536, 9.743], [-0.005, 2.25, 11.611], [-1.964, 5.667, 11.56], [3.934, 2.269, 11.6], [1.973, 5.69, 11.589], [1.973, 1.113, 12.15], [0.006, 4.539, 12.164], [5.881, 1.137, 12.162], [3.934, 4.548, 12.155], [7.94, -0.056, 13.894], [5.902, 3.471, 13.836], [3.84, -0.052, 13.822], [1.954, 3.448, 13.862], [-0.002, 2.174, 15.145], [-1.892, 5.61, 15.128], [3.871, 2.334, 15.14], [2.052, 5.692, 15.204], [1.946, 2.343, 16.792], [-0.347, 4.153, 16.738], [5.801, 1.186, 15.714], [4.089, 4.62, 16.539], [1.827, 10.939, 17.909], [3.907, 6.238, 17.985], [4.208, 9.33, 18.083], [8.487, 5.35, 18.033], [6.383, 7.522, 17.892], [6.906, 10.407, 18.004], [1.675, 8.02, 17.66], [2.479, 9.565, 20.233], [0.272, 11.518, 20.265], [4.773, 7.687, 20.23], [5.284, 10.55, 20.26], [6.877, 5.682, 20.121], [7.637, 8.593, 20.075], [1.992, 6.636, 20.184], [1.951, 11.189, 22.585], [3.635, 6.329, 22.585], [4.196, 9.245, 22.585], [8.686, 5.356, 22.585], [6.441, 7.301, 22.585], [7.002, 10.217, 22.585], [1.39, 8.273, 22.585], [2.512, 9.569, 24.898], [0.268, 11.513, 24.898], [4.757, 7.625, 24.898], [5.319, 10.541, 24.898], [7.002, 5.68, 24.898], [7.564, 8.597, 24.898], [1.951, 6.653, 24.898]]}, "structure_relaxed_by_DFT": {"cell_angstrom": [[7.857, 0.0, 0.0], [-3.929, 6.805, 0.0], [0.0, 0.0, 30.398]], "elements": ["O", "O", "O", "O", "La", "La", "La", "La", "O", "O", "O", "O", "La", "La", "La", "La", "O", "O", "O", "O", "O", "O", "O", "O", "La", "La", "La", "La", "O", "O", "O", "O", "La", "La", "La", "La", "O", "O", "O", "O", "Ti", "Ti", "Ti", "Ti", "Ti", "Ti", "Ti", "Ti", "Ti", "Ti", "Ti", "Ti", "Ti", "Ti", "Ti", "Ti", "Ti", "Ti", "Ti", "Ti", "Ti", "Ti", "Ti", "Ti", "Ti", "Ti", "Ti", "Ti"], "positions_angstrom": [[0.006, 2.272, 5.5], [-1.959, 5.675, 5.5], [3.934, 2.272, 5.5], [1.97, 5.675, 5.5], [1.982, 1.147, 6.103], [0.018, 4.549, 6.103], [5.91, 1.147, 6.103], [3.946, 4.549, 6.103], [3.91, 6.79, 7.606], [5.874, 3.388, 7.606], [-0.019, 6.79, 7.606], [1.945, 3.388, 7.606], [0.004, 2.271, 9.084], [-1.96, 5.673, 9.084], [3.933, 2.271, 9.084], [1.968, 5.673, 9.084], [1.964, 1.134, 9.743], [0.0, 4.536, 9.743], [5.893, 1.134, 9.743], [3.929, 4.536, 9.743], [-0.038, 2.255, 11.568], [-1.965, 5.668, 11.477], [3.96, 2.272, 11.564], [1.972, 5.705, 11.546], [1.969, 1.117, 12.176], [-0.006, 4.557, 12.175], [5.874, 1.126, 12.207], [3.947, 4.566, 12.178], [8.056, -0.074, 13.763], [5.897, 3.587, 13.765], [3.762, -0.078, 13.679], [1.966, 3.428, 13.741], [-0.048, 2.256, 15.078], [-1.892, 5.677, 15.148], [3.94, 2.386, 15.126], [1.987, 5.633, 15.187], [2.01, 2.172, 16.673], [-0.127, 4.25, 16.549], [5.831, 1.107, 15.4], [4.055, 4.599, 16.454], [1.867, 10.878, 17.794], [3.817, 6.137, 17.936], [4.255, 9.291, 17.924], [8.525, 5.403, 17.964], [6.406, 7.401, 17.895], [7.016, 10.228, 17.983], [1.732, 8.022, 17.517], [2.507, 9.53, 20.117], [0.336, 11.478, 20.187], [4.807, 7.687, 20.125], [5.336, 10.518, 20.128], [6.901, 5.599, 20.076], [7.728, 8.489, 20.018], [2.014, 6.654, 20.088], [1.984, 11.161, 22.453], [3.668, 6.3, 22.453], [4.229, 9.216, 22.453], [8.719, 5.328, 22.453], [6.474, 7.272, 22.453], [7.035, 10.188, 22.453], [1.423, 8.244, 22.453], [2.545, 9.54, 24.766], [0.3, 11.485, 24.766], [4.79, 7.596, 24.766], [5.351, 10.512, 24.766], [7.035, 5.652, 24.766], [7.596, 8.568, 24.766], [1.984, 6.624, 24.766]]}, "notes_on_the_results": {"warnings": ["The ceramic's top, from which the height is taken, is at its highest O, and 0.90 Å above the bare face's. Of the atoms in its outer 1 Å, 3 of 4 O have risen by 0.68 to 0.90 Å and 1 of 4 O has sunk by 0.37 Å. The rest have kept their heights within 0.1 Å.", "The ceramic itself would cleave for less than the work of adhesion, at 1.96 J/m²."]}, "run_times": ["search of a film's placings with PET-MAD (68 atoms): 42 s on 16 vCPUs (Intel Xeon).", "r²SCAN+rVV10 relaxation of a slab, 5 runs (28 to 68 atoms): 39 to 668 s each on 16 vCPUs (AMD EPYC, Intel Xeon).", "r²SCAN+rVV10 levels of a slab (68 atoms): 77 s on 16 vCPUs (AMD EPYC)."]}